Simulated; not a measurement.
{"formula": "SrFe12O19", "space_group": "P6_3/mmc", "property": "relaxed structure and ground state", "method": {"name": "PBEsol", "program": "dft", "in_general": "The crystal is relaxed with density functional theory in a plane-wave PAW code, using PBEsol, a GGA functional, with spin. DFT starts from a learned potential's guess (PET-MAD or PET-OMat) where that lies near the starting structure, and from the starting structure too where the guess goes far. A few collinear magnetic orders are tried wherever a moment survives, and the relaxation keeps the starting symmetry unless such an order lowers it. All this is at 0 K, for perfectly ordered crystals, without zero-point energy, spin–orbit coupling, a Hubbard U or long-range dispersion forces.", "caveats": ["The ground state's runs didn't search the filling of the open d or f shell, so a state of lower energy, perhaps with a gap, may have been missed."]}, "structure": {"cell": {"a": 5.574, "c": 21.884}, "sites": [["Sr", "2c", "1/3", "2/3", 0.25], ["Fe", "2a", 0, 0, 0], ["Fe", "2b", 0, 0, 0.25], ["Fe", "4f", "1/3", "2/3", 0.5249], ["Fe", "4f", "1/3", "2/3", 0.6928], ["Fe", "12k", 0.1634, 0.3268, 0.1106], ["O", "4e", 0, 0, 0.159], ["O", "4f", "1/3", "2/3", 0.0617], ["O", "6h", 0.8151, 0.6302, 0.25], ["O", "12k", 0.1511, 0.3022, 0.5559], ["O", "12k", 0.4954, 0.9908, 0.1531]], "relaxed_in": "PBEsol", "starting_structure": "a measured one from the Crystallography Open Database", "before_relaxation": {"space_group": "P6_3/mmc", "cell": {"a": 5.886, "c": 23.054}, "sites": [["Sr", "2c", "1/3", "2/3", 0.25], ["Fe", "2a", 0, 0, 0], ["Fe", "2b", 0, 0, 0.25], ["Fe", "4f", "1/3", "2/3", 0.5258], ["Fe", "4f", "1/3", "2/3", 0.6902], ["Fe", "12k", 0.1674, 0.3348, 0.1091], ["O", "4e", 0, 0, 0.1527], ["O", "4f", "1/3", "2/3", 0.0602], ["O", "6h", 0.8185, 0.637, 0.25], ["O", "12k", 0.1596, 0.3192, 0.5553], ["O", "12k", 0.4871, 0.9742, 0.1533]]}}, "values": {"volume_Å3_per_atom": 9.2, "density_g_per_cm3": 5.99, "formation_energy_eV_per_atom": -1.424, "band_gap_eV": 0.0, "magnetic_order": "ferrimagnetic", "net_spin_moment_μB_per_formula_unit": 18.0, "largest_atomic_spin_moment_μB": 3.06}, "measured": ["Measured at 293 K: a = 5.886 Å and c = 23.054 Å (Lepoittevin, Journal of Solid State Chemistry, 2016; COD 1561394). The relaxed volume is 14.9% smaller. In the measured cell, the relaxed fractional coordinates put every atom within 0.15 Å of its measured place."], "notes_on_the_results": {"notes": ["Relaxed SrFe₁₂O₁₉: space group P6_3/mmc, 64 atoms in the primitive cell, 9.20 Å³ per atom, 5.99 g/cm³", "Neighbours: Sr has 12 O (6 at 2.64 and 6 at 2.79 Å) [SrO₁₂ anticuboctahedron]. Fe1, Fe4 and Fe5 have 6 O at 1.85 to 1.96 Å [FeO₆ octahedron, angles 81 to 100°]. Fe2 has 5 O (3 at 1.78 and 2 at 1.99 Å) [FeO₅ trigonal bipyramid]. Fe3 has 4 O at 1.89 Å [FeO₄ tetrahedron]. O1 and O2 have 4 Fe at 1.89 to 1.99 Å. O3 has 3 Fe (1 at 1.78 and 2 at 1.90 Å) and 2 Sr at 2.79 Å. O4 has 4 Fe (1 at 1.89, 1 at 1.90 and 2 at 1.94 Å). O5 has 3 Fe (2 at 1.85 and 1 at 1.87 Å) and 1 Sr at 2.64 Å. The shortest Fe–Fe distance is 2.51 Å and Sr–Fe 3.22 Å.", "Formation energy: −1.424 eV per atom, from fcc Sr (space group Fm-3m), hcp Fe (space group P6_3/mmc, antiferromagnetic in PBEsol, unlike the real metal; PBEsol puts this form 37 meV per atom lower than bcc Fe) and O₂ molecules.", "Magnetism: undecided, since the runs disagree on how the lowest states rank. One has a net moment of 7.7 μB per formula unit, and the results here are for another, which is ferrimagnetic, with a net moment of 18.00 μB per formula unit (μ₀M = 0.713 T). Spins are parallel out to 3.40 Å, and opposed in all of the Fe2–Fe5 pairs at 3.43 Å and in all of the Fe2–Fe4 pairs at 3.45 Å. The moments within atomic spheres, whose radii are about 0.4 of each atom's shortest bond and so grow with it, are Fe1 0.93, Fe2 −1.04, Fe3 3.06, Fe4 1.00, Fe5 1.09, O1 0.04, O2 0.07, O4 0.11, O5 0.09 μB.", "This is the lowest state found from 88 collinear starts. On the structure relaxed from parallel spins, rougher runs with fewer k-points give the states these energies in meV per Fe, by the share of pairs that are opposed: this order (none of Fe4–Fe4 at 2.56 Å, none of Fe1–Fe5 at 2.89 Å, none of Fe1–Fe3 at 3.28 Å, none of Fe4–Fe5 at 3.35 Å and all of Fe2–Fe4 at 3.48 Å), −12.3; none of Fe4–Fe4 at 2.56 Å, half of Fe1–Fe5 at 2.89 Å, half of Fe1–Fe3 at 3.28 Å, none of Fe4–Fe5 at 3.35 Å and all of Fe2–Fe4 at 3.48 Å, −8.4; none of Fe4–Fe4 at 2.56 Å, none of Fe1–Fe5 at 2.89 Å, half of Fe1–Fe3 at 3.28 Å, none of Fe4–Fe5 at 3.35 Å and all of Fe2–Fe4 at 3.48 Å, −7.4; parallel, 0; all of Fe4–Fe4 at 2.56 Å, none of Fe1–Fe5 at 2.89 Å, none of Fe1–Fe3 at 3.28 Å, none of Fe4–Fe5 at 3.35 Å and half of Fe2–Fe4 at 3.48 Å, +1.8. With each relaxed and with the full k-points, the best other state whose large spins aren't parallel lies 0.7 meV per Fe higher. The list leaves out further states, from −5.8 up.", "The Fe ions lie on a symmetry axis with their d level partly filled, and no run started from a Jahn–Teller distortion that alternates from ion to ion. So PBEsol could have missed a gap that needs such a distortion, or an order of the orbitals or charges.", "Band gap (PBEsol): none, so it is a metal. The density of states at the Fermi level, averaged over about 0.1 eV, is 0.65 per eV per atom. Its spin polarisation is 97%, in favour of the minority spin. It is a half-metal: the majority spin has a gap of 0.39 eV, with the Fermi level 0.09 eV above the gap's lower edge."]}, "run_times": {"this_calculation": ["The learned potential PET-OMat, first guess at the structure, which DFT may not use (64 atoms): 16 s on 4 vCPUs (Intel Xeon).", "PBEsol single point, 2 runs (64 atoms): 35 s (54 k-points, light settings) and 90 s (16 k-points, spin-polarised) on 4 vCPUs (AMD EPYC).", "PBEsol single point, 80 runs (64 atoms, spin-polarised): from 18 s (50 k-points, light settings) to 9.8 min (180 k-points) on 16 vCPUs, summing to 1.7 h.", "PBEsol relaxation, 10 runs (64 atoms, 98 k-points, spin-polarised): from 68 s (7 steps) to 30 min (15 steps) on 16 vCPUs, summing to 89 min.", "PBEsol single point, 3 runs (64 atoms, 54 k-points, spin-polarised, light settings): 79 s to 12 min each on 16 vCPUs, summing to 16 min.", "PBEsol single point, 16 runs (spin-polarised, light settings): from 4.8 min to 20 min (both of those: 64 atoms, 54 k-points) on 32 vCPUs, summing to 2.6 h.", "PBEsol single point, with its SCF unconverged, 8 runs (64 atoms, 54 k-points, spin-polarised, light settings): 4.8 to 31 min each on 16 vCPUs, summing to 88 min.", "PBEsol relaxation (64 atoms, 98 k-points, spin-polarised, 2 steps): 5.5 min on 16 vCPUs (Intel Xeon).", "PBEsol single point with band energies, 2 runs (64 atoms, 243 k-points, spin-polarised): 87 s (bands at 11 k-points) and 2.3 min (bands at 52 k-points) on 16 vCPUs (Intel Xeon).", "Together these used 163 vCPU-hours."]}}